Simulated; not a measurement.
{"step": "(CH3)3CNH2* → CH3C(CH2)(CH3)NH2* + H*", "covered_by": "(MeCp)*, 3 in the cell, or 1.9 a nm²", "abbreviations": {"MeCp": "methylcyclopentadienyl, C6H7"}, "face": "Ru(0001)", "about": "Part of a network of reactions for the thermal atomic layer deposition of Ru on itself. The slab was cut from the crystal at rev-vdW-DF2's lattice (a = 2.711, c = 4.276 Å), and is 6.4 Å thick, with its lowest 50% of atoms held. In rev-vdW-DF2's tests of this slab with Cl, CO and an adatom, a finer k-mesh than the energies' moved an energy of adsorption by up to 0.01 eV (0.5%), a wider cell (where the site was the same) by 0.01 eV (0.6%), and more held layers by 0.07 eV (3.3%), where the percentages are of those energies' mean size.", "method": "Plane-wave PAW DFT in our DFT code. rev-vdW-DF2 made the structures and vibrations, from starts that learned potentials proposed, and r²SCAN+rVV10, optB88-vdW and RPBE are single points on those structures. optB88-vdW is close kin to rev-vdW-DF2, so their agreement shows little. RPBE has no dispersion, so it binds large fragments too weakly, to the slab and to each other. A star marks what is adsorbed. Energies are electronic, with no zero-point energy unless they say so. PET-MAD ran with D3 dispersion. The slab is Ru100, with its lowest 50 atoms held, in a cell of 1.59 nm² by 25 Å, with a dipole correction. Its k-mesh is 2×2 shifted for structures and 3×3 shifted for energies, which are extrapolated from a Gaussian smearing of 0.2 eV. Each energy had a search for lower electronic states. rev-vdW-DF2's also tested for a magnet, and the other methods have spin only where it found one. In a bond or a structure the slab's atoms are marked (s) and the layer's (l), and z is from the slab's highest atom under the layer alone. Atoms count as bonded within 1.22 times the sum of their covalent radii plus 0.1 Å, and hollows of different stacking aren't told apart. Wavenumbers are with the slab held still, so by the reduced mass the stretch of a bond to one of its atoms is too low, by up to about half where that atom is much the lighter. The layer is held still too, so the stretch of a heavy atom's bond to one of its light atoms can be several times too low. The layer's copies are spectators, and whatever the equation names is added to them. Every structure has that same count, which stay whole on the slab but are arranged anew, and its energy is taken against the layer alone, as its own search arranged it, which needn't be the lowest way. What is added can squeeze the spectators into the rest of a small cell, which can cost more than on a wide face at this coverage. Only a metal atom that is added, bare or in a complex, may bond to spectators, and not if one of its ligands is their like. Any other bond to one counts as another species, and so as another step. Whether such a layer would form, or last at a process's temperature, isn't tested here. Each reactant and product is at its lowest found, in a cell of its own with the whole layer.", "the_layer_alone_in_rev-vdW-DF2": {"copies_by_their_bonds": {"C to 1 Ru (×5)": 2, "C to 1 Ru (×4); C to 2 Ru": 1}}, "search": "The learned potential PET-MAD began 18 scans and 40 guesses with the bonds half made, tried tops in 64 further arrangements of the spectators, and refined the lowest. DFT tried 3 of its lowest paths, and a lower one may exist. Moves between sites, of the spectators too, are taken to be faster than the step.", "known_errors": ["Against 15 barriers of small molecules on Ru, Rh, Ir and NiAl, derived from measurements (three are those of functionals that match molecular beams, one of them RPBE), the mean absolute error was 0.41 eV (46% of the mean size) in rev-vdW-DF2, 0.50 (55%) in r²SCAN+rVV10, 0.35 (39%) in optB88-vdW and 0.16 (18%) in RPBE. On average rev-vdW-DF2 put the 7 from the gas 0.56 eV (77%) too low, the 5 splittings on the surface 0.29 eV (31%) too low and the 3 recombinations 0.28 eV (22%) too high. In rev-vdW-DF2, 29 differences between them of over 0.2 eV (0.87 on average) were 58% off, and 86% had the right sign. So rev-vdW-DF2 missed our pass mark (0.2 eV and 25%, with differences under 50% off and 85% right in sign). RPBE met it. Trends between faces are barely tested. No measured case had a halogen, a precursor or a large ligand, or was on Mo or a silicide.", "That check is of clean faces. Among spectators only two values were checked, water's binding among O on Ru and CO's barrier to burning among O on Rh (with 0.44 of a layer, against the measured 0.5), and the mean absolute error was 0.18 eV (20% of the mean size) in rev-vdW-DF2, 0.33 (37%) in r²SCAN+rVV10, 0.18 (21%) in optB88-vdW and 0.27 (30%) in RPBE. These are too few for a pass.", "A lower arrangement may exist. A fragment that is no step's reactant has seldom had such a start.", "Of 161 random states and tops on covered faces, a search twice as long from another seed found one lower by over 0.1 eV for 29 (18%), by 1.12 eV at most, and only a higher one for 25. It found one for 1 of the 2 that had none.", "In 14 random cases with no spin in the narrower cells, VASP's r²SCAN+rVV10 gave the saddles' heights over their two ends within 0.008 eV of this program's on average (1.0% of their mean size), and 0.04 eV at worst."], "outcome": "The top is a saddle that was converged on DFT's forces, with a negative curvature along its mode. DFT relaxations from its two sides gave the structures before and after it. Those could stop at 0.05 eV/Å, so either may be a shelf and no true minimum.", "top_above_the_reactants_eV": {"covered": {"rev-vdW-DF2": 0.72, "r²SCAN+rVV10": 0.7, "optB88-vdW": 0.82, "RPBE": 1.08, "range": "0.38 eV, 46% of their mean size (0.12 eV without RPBE)"}, "clean": {"rev-vdW-DF2": 0.57, "r²SCAN+rVV10": 0.56, "optB88-vdW": 0.69, "RPBE": 0.85}}, "top_above_the_free_molecule_eV": {"covered": {"rev-vdW-DF2": -0.4, "r²SCAN+rVV10": -0.57, "optB88-vdW": -0.41, "RPBE": 1.19, "range": "1.76 eV, 274% of their mean size (0.17 eV without RPBE)", "signs": "differ, but only by RPBE's"}, "clean": {"rev-vdW-DF2": -0.86, "r²SCAN+rVV10": -1.09, "optB88-vdW": -0.79, "RPBE": 0.54}}, "rise_of_the_top_from_the_clean_face_eV": {"rev-vdW-DF2": 0.46, "r²SCAN+rVV10": 0.53, "optB88-vdW": 0.38, "RPBE": 0.64, "range": "0.26 eV, 52% of their mean size (0.15 eV without RPBE)", "signs": "agree"}, "rates": {"about": "By transition-state theory, at kT/h over the highest in free energy of the top and the two sides, with no tunnelling, diffusion or count of equivalent paths. Where two fragments meet, a constant is per site, and is to be multiplied by both coverages. The adsorbate's atoms vibrate harmonically on a rigid slab, with imaginary modes and those under 50 cm⁻¹ raised to that, which understates the entropy of what is loosely bound. They leave out the layer's own vibrations and the entropy of its arrangements. The products apart have no energy here, so no rise to them is counted.", "°C": [200, 300, 400], "forward": {"rev-vdW-DF2_zero_point_change_to_the_top_eV": -0.17, "rev-vdW-DF2_prefactor_over_the_top_at_300_°C_per_s": "1.2e+12", "log10_rate_constant_per_s": {"rev-vdW-DF2": [6.1, 7.2, 8.0], "r²SCAN+rVV10": [6.3, 7.3, 8.1], "optB88-vdW": [5.0, 6.3, 7.2], "RPBE": [2.3, 4.0, 5.3], "range": [4.0, 3.3, 2.8], "range_without_RPBE": [1.3, 1.0, 0.9]}}, "from_the_gas": {"about": "Of an ideal gas that is trapped at every collision, and then either leaves or takes this step, on 15 sites a nm². It assumes a free way to where the path begins, which may be a ready hole in the layer, so the real chance may be orders of magnitude lower.", "collisions_per_site_and_s_at_10_Pa": [9400.0, 8600.0, 7900.0], "log10_chance_per_collision_if_the_way_in_is_free": {"rev-vdW-DF2": [-0.2, -0.6, -1.1], "r²SCAN+rVV10": [0.0, 0.0, -0.2], "optB88-vdW": [-0.1, -0.5, -1.0], "RPBE": [-16.5, -14.4, -12.9], "range": [16.5, 14.4, 12.7], "range_without_RPBE": [0.2, 0.6, 0.9]}}}, "in_rev-vdW-DF2": {"apart": {"(CH3)3CNH2*": "N to 1 Ru", "H*": "H to 3 Ru"}, "along_the_path": {"before": {"eV_against_the_top_on_the_structures_mesh": -0.67, "parting_C1–H2_Å": 1.11, "bonded": "N to 1 Ru"}, "top": {"eV_against_the_top_on_the_structures_mesh": 0.0, "parting_C1–H2_Å": 1.53, "bonded": "C to 1 Ru; H to 1 Ru; N to 1 Ru"}, "after": {"eV_against_the_top_on_the_structures_mesh": -0.75, "parting_C1–H2_Å": 2.77, "bonded": "C to 2 Ru; H to 3 Ru; H to 1 Ru; N to 1 Ru"}}, "at_the_top": {"bonds_to_the_slab_Å": {"C1–Ru(s)": [2.32], "H2–Ru(s)": [1.71], "N14–Ru(s)": [2.22]}, "own_bonds_Å": {"C1–C5": 1.53, "C5–C6": 1.54, "C5–C10": 1.53, "C5–N14": 1.5}, "bader_charge_e": -0.12, "bader_charges_e": {"C1": -0.16, "C5": 0.33, "C6": 0.01, "C10": -0.0, "N14": -0.96}, "work_function_eV": {"the_layer_alone": 3.84, "with_it": 3.38}, "wavenumbers_cm-1": "1021i 67 94 96 131 196 213 237 288 332 349 389 410 495 550 554 721 749 889 898 920 963 985 1033 1065 1088 1159 1211 1291 1343 1361 1385 1401 1422 1439 1445 1553 1713 2824 2923 2932 2947 2975 2989 3000 3007 3264 3360", "to_the_nearest_spectators_Å": ["H4–H(l) 2.29", "H3–H(l) 2.43", "H13–H(l) 2.52"], "structure_Å": "C1 0.00 0.00 2.28; H2 0.92 -0.60 1.23; H3 0.00 -0.95 2.84; H4 -1.04 0.36 2.29; C5 0.92 1.00 2.99; C6 0.29 1.40 4.34; H7 -0.70 1.85 4.19; H8 0.17 0.51 4.98; H9 0.93 2.12 4.87; C10 2.31 0.43 3.23; H11 2.96 1.15 3.76; H12 2.25 -0.49 3.83; H13 2.81 0.19 2.27; N14 1.05 2.24 2.15; H15 0.18 2.79 2.23; H16 1.80 2.83 2.52; Ru(s) -0.12 -0.10 -0.03; Ru(s) 1.26 2.24 -0.06; H(l) -2.99 1.55 2.47; H(l) -1.92 -2.40 2.48; H(l) 4.19 -1.90 2.55"}}, "notes": ["Some of the clean face's values are from a cell of another width.", "In RPBE the reactant lies above the free molecule at this structure, so barriers and rates from that state mean little there."], "doubts": ["The barrier to getting through the layer from the gas has no estimate here, and may be what limits this step."], "run_times": ["a search for a fragment's layers with the learned potential PET-MAD (217 atoms): 6,153 s on 16 vCPUs (AMD EPYC).", "anneals by molecular dynamics, and relaxations with a learned potential, and not DFT (139 atoms): 61 s on one shared H100.", "relaxations with a learned potential, and not DFT (139 atoms): 2 s on one shared H100.", "rev-vdW-DF2 relaxation of a slab in our DFT code, 4 runs (139 atoms): 289 to 749 s each on 16 vCPUs (AMD EPYC).", "rev-vdW-DF2 single point on a slab in our DFT code, with a search for lower electronic states, 3 runs (139 to 155 atoms): 61 to 1,788 s each on 16 vCPUs (AMD EPYC, Intel Xeon).", "a search for a fragment's poses with the learned potential PET-MAD (116 atoms): 797 s on 16 vCPUs (AMD EPYC).", "a search for a step's saddles with the learned potential PET-MAD, 2 runs (116 to 155 atoms): 795 to 1,181 s each on 16 vCPUs (AMD EPYC, Intel Xeon).", "a search for a fragment's poses among spectators with the learned potential PET-MAD (155 atoms): 871 s on 16 vCPUs (Intel Xeon).", "rev-vdW-DF2 search for a saddle and its ends in our DFT code, with the learned potential PET-MAD choosing the steps (155 atoms): 2,233 s on 16 vCPUs (AMD EPYC).", "r²SCAN+rVV10 single point on a slab in our DFT code, with a search for lower electronic states, 2 runs (139 to 155 atoms): 532 to 630 s each on 16 vCPUs (AMD EPYC, Intel Xeon).", "optB88-vdW single point on a slab in our DFT code, with a search for lower electronic states, 2 runs (139 to 155 atoms): 117 to 201 s each on 16 vCPUs (AMD EPYC, Intel Xeon).", "RPBE single point on a slab in our DFT code, with a search for lower electronic states, 2 runs (139 to 155 atoms): 131 to 390 s each on 16 vCPUs (AMD EPYC, Intel Xeon).", "rev-vdW-DF2 force constants of an adsorbate by finite differences in our DFT code, 3 runs (155 atoms): 1,495 to 3,022 s each on 16 vCPUs (AMD EPYC, Intel Xeon)."]}